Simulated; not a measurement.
{"material": "amorphous La₂Si₂O₇", "defect": "Y in place of La", "method": "These results are calculated by density functional theory, in the hybrid HSE06 unless a key names another functional. The film is modelled by 6 periodic cells, with no surface, which were chosen from 8 for a low energy, a wide gap and few dangling bonds. First the learned potential PET-MAD-S 1.6 quenched them from the melt at about 70 K/ps, with springs to keep hot anions from pairing. r²SCAN then aged each by keeping whichever of over 100 local disturbances lowered it, and r²SCAN+rVV10 relaxed it to zero stress. Plain r²SCAN then relaxed its atoms once more. Each site is a random La atom of a cell. The film only relaxes about the defect, and isn't melted or annealed with it, so an impurity that was there during growth may be bonded otherwise. Our plane-wave PAW DFT code relaxed each charge at fixed volume and spin, first in r²SCAN (500 eV) from distorted starts and from the neighbouring charges' structures, and then in HSE06 (450 eV) from the best of those, at Γ. Spin–orbit coupling and zero-point motion are left out. Charged cells have Kumagai and Oba's correction, and vertical levels that of Gake et al., both in our own code, with the film's dielectric constants from perturbation theory in r²SCAN, at Γ in one to three of its cells.", "known_error": "In our tests, mostly on vacancies, H and main-group guests in oxides and nitrides, a site's thermodynamic level in HSE06 moved by 0.05 eV in VASP at the same structures (root mean square), by 0.2 in a cell four times as large, and by 0.2 with 60% more starts, which moved a mean of six sites by 0.1. Most hardly moved, and a few by 1 eV or more. Those starts moved HSE06's vertical levels by 0.4 eV, and formation energies in both HSE06 and r²SCAN by 0.2, apart from two sites in Si₃N₄. Where we compared them, HSE06's gaps of such cells lay from about 1.5 eV under measured ones (SiO₂ and AlN) to about 1 over (Nb₂O₅), so whether a level near an edge is in a real film's gap isn't settled.", "check_against_measurements": "In HSE06, eleven vertical levels in amorphous oxides were 0.9 eV from measured absorption, photoemission and detrapping energies (root mean square), which misses our bar of 0.6, though an absorption also has the attraction that these leave out. The error in a change was 1.2 eV, against 2.1 for predicting none. HSE06's thermodynamic levels in two silicate glasses failed against redox potentials in melts: under 80% of pairs were in order, and changes were worse than predicting none. A melt compensates each charge and these cells don't, and the errors follow the defect's charge, by about 1 eV for each unit.", "definitions": "A level is the Fermi level at which two relaxed charges are equal in energy, whatever barrier lies between them. A vertical level keeps the atoms of its first charge, and has no attraction between electron and hole. Each method's edges are its own highest filled and lowest empty levels of the same cell with nothing added. They can be tail states, and they and the film's own traps can lie on the miscoordinated atoms that a fast quench leaves. U is the level at which a charge gains an electron less that at which it loses one. It is given only at sites where every carrier is on or beside the defect, and the spin on the Y changes in both steps with no bond between anions made or broken, so its mean needn't be the difference of the mean levels. A carrier counts as spread if under about half of it lies in a sphere of 15 atoms' volume. So small a cell can't hold a shallow, hydrogen-like state. A state with no unpaired electron is spin-restricted. Each method has its own state of each charge, which is the lowest that it found, except that one with a spread carrier has to be 0.7 eV lower to count, and one with a carrier trapped elsewhere 0.5 eV. Charges that weren't tried can be lower, as the film itself can trap further carriers. A bond is any contact within 0.45 Å of the covalent radii's sum that no third atom bridges at over 80°. Formation energies have the Fermi level at the method's own valence edge, and exchange atoms with hcp Y and double hcp La. They leave out what the glass itself gained, where undoing the defect shows a gain. If the Y held all the change, its formal valence would be the charge plus 3. An atom's spin or share is that in its Voronoi cell.", "charges_tried": ["+1", "0", "−1"], "site": "3 of 6", "place_angstrom": [6.81, 10.69, 10.8], "bonds_of_the_La_that_was_there_in_r2scan": "O at 2.35, O at 2.39, O at 2.44, O at 2.47, O at 2.47, O at 2.50, O at 3.11 Å", "the_host_cells_atoms_by_number_of_bonds_in_r2scan": {"La": {"6": 5, "7": 5, "8": 8, "9": 2}, "O": {"2": 6, "3": 41, "4": 23}, "Si": {"4": 20}}, "structure_before_relaxing_made_from_the_r2scan_host": {"lattice_angstrom": [[11.81, 0.289, 0.08], [0.31, 12.136, 0.123], [0.08, 0.119, 11.095]], "positions_angstrom": {"La1": [2.9, 0.61, 9.01], "La2": [9.07, 11.28, 7.89], "La3": [2.31, 6.81, 6.13], "La4": [4.66, 9.2, 4.37], "La5": [11.25, 7.56, 8.66], "La6": [0.6, 5.82, 1.47], "La7": [9.57, 10.45, 2.65], "La8": [7.9, 5.48, 3.85], "La9": [0.97, 10.53, 6.26], "La10": [8.56, 6.99, 11.6], "La11": [9.14, 1.71, 4.58], "La12": [5.06, 5.18, 8.79], "La13": [9.19, 1.2, 11.03], "La14": [0.87, 11.96, 1.95], "La15": [0.75, 3.51, 7.18], "La16": [2.43, 9.13, 9.3], "La17": [5.68, 0.38, 2.59], "La18": [8.43, 3.97, 7.58], "La19": [3.41, 3.12, 1.04], "O20": [3.61, 7.03, 4.22], "O21": [7.1, 0.71, 9.63], "O22": [8.94, 7.86, 9.38], "O23": [3.94, 8.6, 0.26], "O24": [1.64, 11.87, 4.22], "O25": [6.65, 7.6, 4.76], "O26": [5.0, 1.09, 6.69], "O27": [6.82, 0.6, 4.6], "O28": [8.92, 9.14, 4.76], "O29": [3.34, 6.92, 8.65], "O30": [2.51, 10.79, 0.04], "O31": [4.67, 9.29, 6.69], "O32": [6.91, 8.97, 8.21], "O33": [2.03, 9.01, 4.79], "O34": [6.86, 9.89, 3.4], "O35": [3.17, 5.23, 2.19], "O36": [11.98, 10.16, 3.12], "O37": [2.94, 4.69, 10.07], "O38": [4.77, 1.83, 10.42], "O39": [10.56, 5.8, 10.9], "O40": [9.24, 3.58, 9.91], "O41": [4.37, 11.6, 4.32], "O42": [10.91, 11.25, 0.69], "O43": [5.34, 5.19, 3.84], "O44": [10.7, 5.78, 3.21], "O45": [1.29, 7.5, 2.7], "O46": [10.44, 9.49, 6.88], "O47": [10.03, 0.85, 8.82], "O48": [5.5, 2.84, 2.14], "O49": [9.65, 4.89, 5.37], "O50": [5.05, 7.22, 2.17], "O51": [1.03, 3.55, 1.19], "O52": [6.73, 11.1, 6.85], "O53": [10.39, 2.67, 6.82], "O54": [5.1, 10.7, 8.98], "O55": [7.32, 4.92, 1.54], "O56": [7.09, 2.51, 0.25], "O57": [8.72, 7.52, 6.82], "O58": [2.34, 10.97, 8.01], "O59": [1.3, 5.56, 8.09], "O60": [6.45, 3.23, 8.85], "O61": [10.83, 12.27, 6.54], "O62": [1.3, 6.91, 10.31], "O63": [0.58, 4.98, 5.29], "O64": [9.18, 10.7, 10.1], "O65": [11.88, 3.7, 9.9], "O66": [11.14, 1.9, 0.81], "O67": [4.91, 10.83, 1.3], "O68": [2.7, 1.45, 5.34], "O69": [0.65, 1.19, 7.76], "O70": [4.4, 5.44, 6.44], "O71": [7.17, 6.17, 8.38], "O72": [11.66, 9.65, 9.78], "O73": [9.96, 8.83, 0.77], "O74": [7.87, 11.76, 1.43], "O75": [10.86, 7.32, 5.41], "O76": [6.65, 8.42, 11.42], "O77": [1.23, 8.38, 7.42], "O78": [2.95, 1.18, 2.58], "O79": [3.14, 2.72, 7.54], "O80": [4.57, 3.16, 5.2], "O81": [2.78, 9.71, 2.43], "O82": [7.78, 1.22, 6.79], "O83": [5.24, 6.3, 10.8], "O84": [10.06, 0.36, 3.17], "O85": [8.05, 2.83, 2.81], "O86": [6.83, 4.41, 5.77], "O87": [8.32, 7.65, 2.77], "O88": [1.84, 1.67, 10.84], "O89": [10.46, 5.19, 8.32], "Si90": [5.71, 10.0, 7.66], "Si91": [2.77, 0.45, 4.03], "Si92": [7.58, 8.55, 3.9], "Si93": [3.86, 2.16, 6.22], "Si94": [6.98, 3.34, 1.68], "Si95": [10.54, 10.11, 10.84], "Si96": [2.23, 5.96, 9.38], "Si97": [3.55, 10.04, 1.01], "Si98": [6.31, 2.08, 9.98], "Si99": [10.89, 1.29, 7.54], "Si100": [7.85, 7.6, 8.21], "Si101": [5.18, 7.51, 0.56], "Si102": [0.5, 2.51, 0.08], "Si103": [10.47, 4.58, 9.84], "Si104": [1.49, 8.96, 3.25], "Si105": [4.2, 6.11, 3.05], "Si106": [10.94, 5.74, 4.8], "Si107": [9.76, 8.39, 5.94], "Si108": [5.27, 4.61, 5.38], "Si109": [6.45, 0.54, 6.17], "Y110": [6.81, 10.69, 10.8]}}, "gap_in_hse06_ev": 5.94, "gap_in_r2scan_ev": 4.68, "levels": [{"charges": "+1/0", "above_valence_edge_in_hse06_ev": 0.53, "below_conduction_edge_in_hse06_ev": 5.41, "above_valence_edge_in_r2scan_ev": -0.2, "notes_on_hse06": ["Here the spin changes on the atoms beside the Y, and hardly on the Y itself."]}, {"charges": "0/−1", "above_valence_edge_in_hse06_ev": 5.26, "below_conduction_edge_in_hse06_ev": 0.68, "above_valence_edge_in_r2scan_ev": 4.35, "notes_on_hse06": ["Here a carrier lies mainly on the film's atoms beyond the defect's first neighbours at charge −1, in a trap that the film has anyway or that the defect made."]}], "vertical_levels": [{"from_charge": "+1", "to_charge": "0", "above_valence_edge_in_hse06_ev": 2.58, "below_conduction_edge_in_hse06_ev": 3.36}], "states_in_hse06": [{"charge": "+1", "unpaired_electrons": 1, "carriers": "on or beside the defect", "lowest_of_the_charges_tried_at_fermi_levels": "below 0.53 eV", "formation_energy_in_r2scan_ev": -0.18, "correction_included_in_hse06_ev": 0.02, "bonds_of_the_added_Y": "O at 2.21, O at 2.25, O at 2.25, O at 2.26, O at 2.27, O at 2.30 Å", "atoms_with_most_spin": [{"atom": "O74", "spin": 0.81, "from_the_added_atom_angstrom": 2.3, "bonds": "Y at 2.27, La at 2.45, La at 2.52 Å"}, {"atom": "O21", "spin": 0.17, "from_the_added_atom_angstrom": 2.3, "bonds": "Si at 1.63, Y at 2.30, La at 2.64 Å"}], "other_minima": [{"uncorrected_energy_over_this_in_hse06_ev": -0.27, "unpaired_electrons": 1, "carriers": "some trapped elsewhere in the film"}, {"uncorrected_energy_over_this_in_hse06_ev": 0.18, "unpaired_electrons": 1, "carriers": "some trapped elsewhere in the film"}], "unpaired_electrons_tried_in_either_method": [1], "starts": {"HSE06": 3, "r²SCAN": 10}, "largest_force_ev_per_angstrom": 0.045, "relaxed_positions_of_atoms_that_moved_over_0.15_angstrom": {"La1": [2.69, 0.81, 8.98], "La7": [10.0, 10.0, 2.64], "La8": [7.87, 5.69, 3.97], "La11": [9.0, 1.44, 4.48], "La13": [9.1, 1.35, 11.1], "La14": [0.89, 11.93, 1.8], "La15": [0.58, 3.62, 7.11], "La16": [2.78, 9.19, 9.12], "La17": [5.48, 0.39, 2.68], "O21": [6.82, 0.7, 9.93], "O22": [8.9, 7.68, 9.3], "O24": [1.51, 11.91, 4.12], "O25": [6.63, 7.74, 4.69], "O27": [6.65, 0.6, 4.65], "O28": [8.79, 9.34, 4.8], "O30": [2.41, 10.63, 0.09], "O31": [4.53, 9.2, 6.85], "O32": [6.92, 8.8, 8.06], "O34": [6.71, 10.03, 3.34], "O36": [12.23, 10.1, 2.89], "O37": [2.94, 4.87, 10.22], "O38": [4.59, 2.17, 10.35], "O41": [4.21, 11.57, 4.38], "O42": [10.72, 11.24, 0.63], "O44": [10.83, 5.78, 3.05], "O47": [9.87, 0.89, 8.87], "O49": [9.71, 5.01, 5.27], "O52": [6.61, 11.0, 6.85], "O54": [5.18, 10.47, 9.09], "O55": [7.44, 4.85, 1.8], "O56": [6.98, 2.75, 0.16], "O62": [1.34, 7.11, 10.23], "O63": [0.57, 5.22, 5.31], "O64": [8.81, 10.65, 10.17], "O67": [4.87, 10.91, 1.13], "O69": [0.52, 1.34, 7.91], "O71": [7.17, 6.03, 8.16], "O72": [11.19, 9.93, 9.4], "O73": [10.05, 8.73, 0.56], "O74": [7.58, 11.94, 1.23], "O75": [10.71, 7.5, 5.0], "O76": [6.73, 8.63, 11.51], "O81": [3.01, 9.56, 2.46], "O82": [7.74, 1.02, 6.84], "O83": [5.67, 6.43, 10.73], "O84": [9.91, 0.0, 3.21], "O85": [8.1, 2.4, 2.53], "O87": [8.36, 7.88, 2.74], "O88": [1.73, 1.62, 10.96], "Si92": [7.52, 8.75, 3.83], "Si95": [10.3, 10.17, 10.71], "Si98": [6.17, 2.19, 10.01], "Si100": [7.86, 7.46, 8.08], "Si101": [5.33, 7.58, 0.56], "Si104": [1.66, 8.87, 3.21], "Si106": [10.97, 5.86, 4.65], "Y110": [6.65, 10.72, 10.79]}}, {"charge": "0", "unpaired_electrons": 0, "lowest_of_the_charges_tried_at_fermi_levels": "above 0.53 eV and below 5.26 eV", "formation_energy_in_r2scan_ev": -0.38, "bonds_of_the_added_Y": "O at 2.22, O at 2.25, O at 2.26, O at 2.27, O at 2.27, O at 2.35 Å", "unpaired_electrons_tried_in_either_method": [0], "starts": {"HSE06": 2, "r²SCAN": 9}, "largest_force_ev_per_angstrom": 0.015, "relaxed_positions_of_atoms_that_moved_over_0.15_angstrom": {"La1": [2.69, 0.73, 9.07], "La2": [9.15, 11.13, 7.9], "La10": [8.4, 7.04, 11.51], "La14": [0.71, 11.95, 1.97], "La16": [2.87, 9.2, 9.05], "O21": [6.85, 0.73, 9.74], "O30": [2.53, 10.79, -0.15], "O32": [7.03, 8.83, 7.92], "O37": [2.99, 4.85, 10.16], "O38": [4.61, 2.06, 10.4], "O42": [10.73, 11.28, 0.63], "O45": [1.38, 7.55, 2.55], "O46": [10.51, 9.44, 6.75], "O54": [5.28, 10.43, 9.08], "O57": [8.89, 7.38, 6.73], "O58": [2.41, 11.07, 7.92], "O62": [1.33, 7.06, 10.23], "O64": [8.86, 10.74, 10.16], "O66": [11.0, 1.95, 0.89], "O67": [4.87, 10.97, 1.17], "O69": [0.55, 1.27, 7.95], "O71": [7.25, 6.07, 8.23], "O72": [11.22, 9.85, 9.5], "O75": [10.98, 7.29, 5.29], "O76": [6.68, 8.76, 11.57], "O81": [2.73, 9.85, 2.33], "O83": [5.63, 6.6, 10.71], "O88": [1.7, 1.67, 10.98], "Si95": [10.3, 10.16, 10.77], "Si98": [6.17, 2.16, 10.0], "Si100": [7.95, 7.49, 8.06], "Si101": [5.28, 7.71, 0.58], "Si102": [0.38, 2.54, 0.2], "Si107": [9.86, 8.31, 5.83], "Y110": [6.74, 10.88, 10.88]}}, {"charge": "−1", "unpaired_electrons": 1, "carriers": "some trapped elsewhere in the film", "lowest_of_the_charges_tried_at_fermi_levels": "above 5.26 eV", "formation_energy_in_r2scan_ev": 3.98, "correction_included_in_hse06_ev": 0.21, "bonds_of_the_added_Y": "O at 2.21, O at 2.25, O at 2.25, O at 2.28, O at 2.29, O at 2.37 Å", "atoms_with_most_spin": [{"atom": "La11", "spin": 0.38, "from_the_added_atom_angstrom": 6.3, "bonds": "O at 2.21, O at 2.54, O at 2.55, O at 2.56, O at 2.78, O at 2.86 Å"}, {"atom": "La7", "spin": 0.11, "from_the_added_atom_angstrom": 4.0, "bonds": "O at 2.31, O at 2.48, O at 2.51, O at 2.54, O at 2.54, O at 2.56, O at 2.65 Å"}], "other_minima": [{"uncorrected_energy_over_this_in_hse06_ev": 0.62, "unpaired_electrons": 1, "carriers": "on or beside the defect"}], "unpaired_electrons_tried_in_either_method": [1], "starts": {"HSE06": 3, "r²SCAN": 9}, "largest_force_ev_per_angstrom": 0.035, "relaxed_positions_of_atoms_that_moved_over_0.15_angstrom": {"La1": [2.74, 0.72, 9.02], "La7": [9.43, 10.48, 2.71], "La8": [8.2, 5.11, 3.75], "La10": [8.34, 7.0, 11.53], "La11": [9.04, 1.41, 4.67], "La14": [0.67, 11.94, 2.01], "La16": [2.86, 9.21, 9.02], "O21": [6.88, 0.67, 9.69], "O25": [6.56, 7.69, 4.93], "O27": [6.58, 0.7, 4.67], "O28": [9.04, 8.82, 4.59], "O30": [2.58, 10.81, -0.23], "O31": [4.6, 9.21, 6.83], "O32": [7.06, 8.84, 7.93], "O34": [6.97, 9.73, 3.36], "O37": [3.01, 4.81, 10.15], "O38": [4.64, 2.02, 10.34], "O42": [10.72, 11.21, 0.68], "O45": [1.35, 7.56, 2.54], "O47": [9.92, 0.76, 8.89], "O49": [9.88, 4.92, 5.48], "O54": [5.28, 10.4, 9.1], "O57": [8.94, 7.37, 6.78], "O58": [2.39, 11.07, 7.86], "O61": [10.93, 12.23, 6.67], "O63": [0.78, 4.95, 5.29], "O64": [8.88, 10.68, 10.16], "O65": [11.89, 3.81, 10.0], "O67": [4.86, 10.93, 1.18], "O69": [0.57, 1.28, 8.0], "O70": [4.6, 5.48, 6.48], "O71": [7.26, 6.08, 8.27], "O72": [11.27, 9.69, 9.67], "O73": [9.76, 8.81, 0.82], "O75": [11.13, 7.31, 5.42], "O76": [6.65, 8.73, 11.53], "O81": [2.63, 9.88, 2.26], "O82": [7.75, 1.06, 6.85], "O83": [5.58, 6.56, 10.73], "O86": [6.98, 4.36, 5.69], "O87": [8.12, 7.27, 2.79], "Si90": [5.79, 9.86, 7.67], "Si92": [7.57, 8.33, 3.9], "Si95": [10.26, 10.08, 10.85], "Si97": [3.5, 10.13, 0.89], "Si100": [7.97, 7.5, 8.09], "Si101": [5.24, 7.69, 0.58], "Si106": [11.13, 5.73, 4.84], "Si107": [9.9, 8.28, 5.85], "Y110": [6.76, 10.85, 10.89]}}]}